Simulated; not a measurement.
{"series": "The hops that limit the travel of guests with a vacancy of Cu in fcc Cu", "what_changes": "the guest", "about": "These values are gathered from the members' own records, and the series may have further members that aren't given here. A pair of members is compared in the methods that have both. The methods disagree on it if two put it in opposite orders, each by more than any stated margin, and it's otherwise too close to tell if one is within that margin. Signs are counted likewise. A percentage is null where the mean size is within the margin. Agreement between methods doesn't show that they're right.", "quantities": [{"quantity": "the migration volume, in Å³", "methods_and_checks": ["Plane-wave PAW DFT, from supercells' stresses, with each method on its own lattice. This kind missed its check against measurements. The main methods missed five measured migration volumes, all small and four of them in metals, by 93% of their mean size on average, and one in its sign. PBEsol came within 15% on average of ten activation volumes of diffusion in Cu, Ag, Au and Al, but those are mostly the vacancy's formation. Five interstitials' anisotropies at rest in bcc metals came within 4% on average, though four were measured only as one range. No compound or saddle's anisotropy was checked. The k-mesh suits the barrier and the migration volume, in which its error mostly cancels, but is coarse for each state's own relaxation volume and dipole. "], "members": [{"member": "Ag on a site of Cu paired with a vacancy of Cu", "note": "The atom that moves most is Cu.", "PBEsol": 1.6, "r²SCAN": 1.8, "RPBE": 1.9}, {"member": "Al on a site of Cu paired with a vacancy of Cu", "note": "The atom that moves most is Cu.", "PBEsol": 1.6, "r²SCAN": 1.7, "RPBE": 1.8}, {"member": "Au on a site of Cu paired with a vacancy of Cu", "note": "The atom that moves most is Au.", "PBEsol": 0.9, "r²SCAN": 1.0, "RPBE": 1.3}, {"member": "Co on a site of Cu paired with a vacancy of Cu", "note": "The atom that moves most is Co.", "PBEsol": 2.1, "r²SCAN": 1.7, "RPBE": 2.5}, {"member": "Cr on a site of Cu paired with a vacancy of Cu", "note": "The atom that moves most is Cu.", "PBEsol": 1.6, "r²SCAN": 1.7, "RPBE": 1.8}, {"member": "Ga on a site of Cu paired with a vacancy of Cu", "note": "The atom that moves most is Cu.", "PBEsol": 1.6, "r²SCAN": 1.7, "RPBE": 1.9}, {"member": "Ge on a site of Cu paired with a vacancy of Cu", "note": "The atom that moves most is Cu.", "PBEsol": 1.8, "r²SCAN": 2.0, "RPBE": 2.1}, {"member": "In on a site of Cu paired with a vacancy of Cu", "note": "The atom that moves most is Cu.", "PBEsol": 1.7, "r²SCAN": 1.9, "RPBE": 2.1}, {"member": "Mg on a site of Cu paired with a vacancy of Cu", "note": "The atom that moves most is Cu.", "PBEsol": 1.5, "r²SCAN": 1.7, "RPBE": 1.9}, {"member": "Mn on a site of Cu paired with a vacancy of Cu", "note": "The atom that moves most is Cu.", "PBEsol": 1.6, "r²SCAN": 1.7, "RPBE": 1.9}, {"member": "Mo on a site of Cu paired with a vacancy of Cu", "note": "The atom that moves most is Mo.", "PBEsol": -0.8, "r²SCAN": 0.4, "RPBE": 0.0}, {"member": "Nb on a site of Cu paired with a vacancy of Cu", "note": "The atom that moves most is Cu.", "PBEsol": 2.1, "r²SCAN": 2.3}, {"member": "Ni on a site of Cu paired with a vacancy of Cu", "note": "The atom that moves most is Ni.", "PBEsol": 1.6, "r²SCAN": 1.7, "RPBE": 1.9}, {"member": "Pd on a site of Cu paired with a vacancy of Cu", "note": "The atom that moves most is Pd.", "PBEsol": 0.9, "r²SCAN": 1.0, "RPBE": 1.2}, {"member": "Pt on a site of Cu paired with a vacancy of Cu", "note": "The atom that moves most is Pt.", "PBEsol": 0.7, "r²SCAN": 0.8, "RPBE": 1.1}, {"member": "Ru on a site of Cu paired with a vacancy of Cu", "note": "The atom that moves most is Ru.", "PBEsol": 0.1, "r²SCAN": 1.1, "RPBE": 0.3}, {"member": "Si on a site of Cu paired with a vacancy of Cu", "note": "The atom that moves most is Si.", "PBEsol": 1.8, "r²SCAN": 2.0, "RPBE": 2.1}, {"member": "Ta on a site of Cu paired with a vacancy of Cu", "note": "The atom that moves most is Ta.", "PBEsol": -0.4, "r²SCAN": -0.4, "RPBE": -0.5}, {"member": "Ti on a site of Cu paired with a vacancy of Cu", "note": "The atom that moves most is Cu.", "PBEsol": 1.8, "r²SCAN": 2.0, "RPBE": 2.2}, {"member": "W on a site of Cu paired with a vacancy of Cu", "note": "The atom that moves most is W.", "PBEsol": -1.1, "r²SCAN": -1.2, "RPBE": -1.2}, {"member": "Zn on a site of Cu paired with a vacancy of Cu", "note": "The atom that moves most is Cu.", "PBEsol": 1.6, "r²SCAN": 1.7, "RPBE": 1.9}, {"member": "Zr on a site of Cu paired with a vacancy of Cu", "note": "The atom that moves most is Cu."}, {"member": "a vacancy of Cu", "note": "The hop is a nearest neighbour's into the vacancy, and no other path was searched.", "PBEsol": 1.6, "r²SCAN": 1.7, "RPBE": 1.9}, {"member": "vanadium on a site of Cu paired with a vacancy of Cu", "note": "The atom that moves most is Cu.", "PBEsol": 1.6, "r²SCAN": 1.7, "RPBE": 1.8}]}]}